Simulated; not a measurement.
{"formula": "Na2O2", "space_group": "P-62m", "property": "relaxed structure and ground state", "method": {"name": "BEEF-vdW", "program": "VASP 6.6.1", "in_general": "The crystal is relaxed with density functional theory in VASP, a plane-wave PAW code, using BEEF-vdW, a nonlocal van der Waals functional that was trained on molecules, solids and surfaces, with spin. DFT starts from a learned potential's guess (PET-MAD or PET-OMat) where that lies near the starting structure, and from the starting structure too where the guess goes far. A few collinear magnetic orders are tried wherever a moment survives, and the relaxation keeps the starting symmetry unless such an order lowers it. All this is at 0 K, for perfectly ordered crystals, without zero-point energy, spin–orbit coupling or a Hubbard U. VASP gives the energies, forces and stresses, and our own optimiser moves the atoms and the cell, with the stress corrected for the finite cutoff."}, "notes": ["Its formula, as written here, counts as 2 formula units."], "structure": {"cell": {"a": 6.296, "c": 4.54}, "sites": [["Na", "3f", 0.3011, 0, 0], ["Na", "3g", 0.6356, 0, 0.5], ["O", "2e", 0, 0, 0.3296], ["O", "4h", "1/3", "2/3", 0.1723]], "relaxed_in": "BEEF-vdW", "starting_structure": "a measured one from the Crystallography Open Database", "before_relaxation": {"space_group": "P-62m", "cell": {"a": 6.22, "c": 4.47}, "sites": [["Na", "3f", 0.276, 0, 0], ["Na", "3g", 0.634, 0, 0.5], ["O", "2e", 0, 0, 0.333], ["O", "4h", "1/3", "2/3", 0.167]]}}, "values": {"volume_Å3_per_atom": 12.99, "density_g_per_cm3": 2.49, "formation_energy_eV_per_atom": -1.123, "band_gap_eV": 1.93, "least_direct_gap_eV": 2.32, "magnetic_order": "none"}, "measured": ["Measured at an unlisted temperature: a = 6.220 Å and c = 4.470 Å (Tallman et al., Journal of the American Chemical Society 79, 2979, 1957; COD 4124685). The relaxed volume is 4.1% larger. In the measured cell, the relaxed fractional coordinates put every atom within 0.16 Å of its measured place. One O atom's nearest O in the measured crystal lies at 1.49 Å, and in the relaxed one those two lie 1.56 Å apart. Either the calculation or the measurement may be at fault, since published coordinates are often much less sure than the cell."], "notes_on_the_results": {"notes": ["Relaxed Na₂O₂ (its formula unit is taken as NaO): space group P-62m, 12 atoms in the primitive cell, 12.99 Å³ per atom, 2.49 g/cm³", "Neighbours: Na1 has 6 O (4 at 2.34 and 2 at 2.42 Å). Na2 has 6 O (2 at 2.42 and 4 at 2.50 Å). O1 has 1 O at 1.55 Å and 6 Na at 2.42 Å. O2 has 1 O at 1.56 Å and 6 Na (3 at 2.34 and 3 at 2.50 Å). The shortest Na–Na distance is 3.10 Å.", "DFT ends in this structure both from the starting structure and from a learned potential's guess.", "Formation energy: −1.123 eV per atom, from bcc Na (space group Im-3m) and O₂ molecules.", "Magnetism: no moments survive from a start with parallel spins.", "Band gap (BEEF-vdW): 1.93 eV, indirect, from Γ to A. The least direct gap is 2.32 eV, at A."]}, "run_times": {"this_calculation": ["VASP, BEEF-vdW single point, 3 runs (12 atoms): from 32 s (36 k-points, spin-polarised, light settings) to 37 s (175 k-points) on 16 vCPUs (AMD EPYC), summing to 1.7 min.", "The learned potential PET-OMat, finite-difference Hessian to precondition DFT's relaxation, 2 runs (12 atoms): 8 to 14 s each on 4 vCPUs (Intel Xeon).", "VASP, BEEF-vdW relaxation, 2 runs (12 atoms, 36 k-points): 57 s (3 steps) and 90 s (5 steps) on 16 vCPUs.", "VASP, BEEF-vdW single point with band energies (12 atoms, 80 k-points, bands at 84 k-points): 60 s on 16 vCPUs (AMD EPYC).", "Together these used 84 vCPU-minutes."]}}